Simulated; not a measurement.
{"material": "amorphous Sc₀.₉P₀.₁O₁.₆ on GaN", "family": "amorphous insulators on GaN and silicon carbide", "design": {"channel": "GaN", "host": "Sc", "guest": "P", "share": 0.1, "nitrogen": 0}, "what": "one cell of amorphous Sc₀.₉P₀.₁O₁.₆", "formula": "Sc36O64P4", "method": "Quenched from the melt with the learned potential PET-MAD, which also gave the vibrations, and relaxed with its cell in r²SCAN (our DFT code). The gap with vibrations is from one snapshot, so its difference from the gap at rest is noisy. A gap is at Γ. It passes over one filled level for every 20 anions, and up to as many empty ones that are spread over fewer than ten atoms. The number of empty levels that are passed over is 0 in r²SCAN, 0 in HSE06, and in dielectric-dependent PBE0 0 at rest and 1 in the snapshot. So those four gaps may not all end on the same level. With no empty level passed over in each, and the same filled ones, the gaps would be 4.43, 5.64, 6.46 and 6.06 eV. Our DFT code is version 0.2.0, and VASP is version 6.6.1, in our patched build r10. PET-MAD gives forces in two ways, as the gradient of its energy and by a quicker direct prediction, which needn't agree with it. This cell was quenched with the gradient, and the glasses in the method's own check against measurements with the direct forces. The optical permittivity is from r²SCAN in VASP.", "check_against_measurements": {"summary": "Barriers for holes were compared with 18 photoemission values from three groups, mostly of simple oxides on GaN. A change of insulator within one group's values was 0.63 eV off, against 1.03 eV for predicting no change, but among the metal oxides alone it was hardly better than predicting no change. Barriers for electrons failed the same check (1.6 eV off, no better than no change), and oxynitrides, the interface's own dipole and the other properties are unchecked.", "properties": {"barrier for holes": {"bar": "missed, with an error in a change of 0.63 eV, where 0.5 was allowed and predicting no change gives 1.03", "least_change_taken_as_resolved": "0.65 eV"}}, "failed": {"barrier for electrons": "an error in a change of 1.63 eV, against a bar of 0.50 and 1.60 for predicting no change"}}, "known_limit": "Against 12 measured cases on GaN and SiC, ten of this method's conduction edges were within about 0.8 eV, as often high as low. MgO's was about 3 eV too low, and that of an oxide of Al and Ti 1.5 eV too high. So a change in the barrier for electrons between insulators was no better than predicting none.", "caveats": ["By our own rule, a cell is partly crystallised if its cations' strongest Bragg peak is over half a perfect crystal's. Glassy ones have 0.15 to 0.4 of it, and some lie between.", "The hybrid's gaps of these glasses can miss those of real films by about 2 eV either way. Silica's is 9.9 eV against a measured 8.9 (Afanas'ev and Stesmans, 2000), and MgO's barriers on GaN are 2.3 eV for holes and 0.1 for electrons, against a measured 1.2 and 2.8 (Supardan and colleagues, 2019)."], "quench_ps": 13.8, "partly_crystallised": false, "density_g_cm3": 3.522, "optical_permittivity_zz": 3.917, "gap_ev": {"r2scan": 4.432, "hse06": 5.639, "dielectric_dependent_pbe0": 6.457, "dielectric_dependent_pbe0_with_vibrations": 6.331}, "cations": {"P": {"anions_around": 4.0, "median_bond_angstrom": 1.543}, "Sc": {"anions_around": 6.0, "median_bond_angstrom": 2.122}}, "largest_force_left_ev_angstrom": 0.066, "structure_from_learned_potential": {"lattice_angstrom": [[10.916, 0.0, 0.0], [0.0, 10.916, 0.0], [0.0, 0.0, 10.916]], "sites_fractional": [["O", 0.2776, 0.7678, 0.6021], ["O", 0.7715, 0.0239, 0.5771], ["Sc", 0.4796, 0.3982, 0.6029], ["O", 0.2367, 0.4493, 0.9526], ["P", 0.1942, 0.8731, 0.6505], ["Sc", 0.2271, 0.1687, 0.6062], ["O", 0.2734, 0.9865, 0.6134], ["O", 0.7267, 0.7054, 0.4632], ["Sc", 0.5458, 0.6437, 0.4521], ["O", 0.774, 0.5434, 0.1299], ["O", 0.0184, 0.398, 0.8197], ["Sc", 0.3952, 0.1732, 0.3161], ["Sc", 0.6305, 0.3615, 0.3496], ["O", 0.5819, 0.5834, 0.0088], ["O", 0.9135, 0.132, 0.2133], ["Sc", 0.855, 0.0773, 0.4129], ["Sc", 0.422, 0.47, 0.9556], ["O", 0.0742, 0.8711, 0.5817], ["Sc", 0.1246, 0.2839, 0.3838], ["O", 0.4694, 0.8129, 0.7855], ["Sc", 0.7241, 0.3204, 0.7794], ["Sc", 0.1304, 0.3589, 0.0798], ["P", 0.7139, 0.5311, 0.0052], ["Sc", 0.3574, 0.6421, 0.7349], ["O", 0.4948, 0.0346, 0.4045], ["Sc", 0.0225, 0.5344, 0.3142], ["O", 0.0565, 0.5288, 0.1187], ["O", 0.829, 0.4426, 0.692], ["Sc", 0.7847, 0.795, 0.3175], ["O", 0.9272, 0.6869, 0.271], ["O", 0.6946, 0.3975, 0.9576], ["Sc", 0.3795, 0.8921, 0.4596], ["O", 0.2043, 0.4563, 0.3479], ["Sc", 0.4825, 0.1689, 0.8042], ["O", 0.8582, 0.2045, 0.7407], ["O", 0.1978, 0.9539, 0.024], ["Sc", 0.1965, 0.3756, 0.7828], ["Sc", 0.9672, 0.3121, 0.6149], ["O", 0.6916, 0.8566, 0.7346], ["O", 0.0976, 0.1966, 0.7249], ["O", 0.3864, 0.0491, 0.1806], ["Sc", 0.8802, 0.8455, 0.6067], ["Sc", 0.3727, 0.4341, 0.2634], ["O", 0.3501, 0.2668, 0.7006], ["Sc", 0.0229, 0.8914, 0.925], ["O", 0.9186, 0.8927, 0.4163], ["O", 0.4201, 0.8264, 0.0876], ["Sc", 0.3435, 0.8698, 0.9196], ["O", 0.7613, 0.3032, 0.1909], ["O", 0.39, 0.0461, 0.8964], ["O", 0.1946, 0.5492, 0.7119], ["O", 0.1826, 0.8705, 0.7906], ["Sc", 0.7858, 0.0356, 0.7839], ["Sc", 0.6138, 0.1198, 0.5315], ["O", 0.0386, 0.694, 0.9303], ["O", 0.8056, 0.598, 0.9194], ["O", 0.5315, 0.5373, 0.2991], ["O", 0.2595, 0.279, 0.1925], ["O", 0.9074, 0.6705, 0.653], ["Sc", 0.8093, 0.552, 0.5453], ["O", 0.7183, 0.2139, 0.421], ["O", 0.9051, 0.8503, 0.073], ["O", 0.3946, 0.56, 0.543], ["Sc", 0.6115, 0.236, 0.0567], ["Sc", 0.0749, 0.8045, 0.3608], ["O", 0.7379, 0.9762, 0.2913], ["O", 0.4525, 0.7783, 0.3349], ["O", 0.4657, 0.3105, 0.4352], ["O", 0.2271, 0.9077, 0.3608], ["O", 0.3193, 0.6785, 0.9087], ["Sc", 0.9577, 0.574, 0.7975], ["O", 0.993, 0.3392, 0.2504], ["Sc", 0.5601, 0.9485, 0.2192], ["P", 0.559, 0.8724, 0.6944], ["O", 0.5141, 0.2984, 0.2099], ["Sc", 0.9948, 0.2069, 0.8781], ["O", 0.9381, 0.293, 0.0437], ["Sc", 0.197, 0.6304, 0.0402], ["O", 0.9026, 0.058, 0.948], ["O", 0.5943, 0.2595, 0.6629], ["O", 0.2501, 0.1649, 0.4237], ["Sc", 0.2079, 0.5379, 0.5258], ["O", 0.16, 0.2202, 0.9611], ["O", 0.6396, 0.0591, 0.0932], ["Sc", 0.9231, 0.6661, 0.0823], ["O", 0.3596, 0.55, 0.1259], ["O", 0.6579, 0.1666, 0.8756], ["O", 0.1555, 0.7485, 0.1807], ["O", 0.5275, 0.8121, 0.5703], ["Sc", 0.5056, 0.6789, 0.1671], ["O", 0.6521, 0.7864, 0.1864], ["O", 0.4482, 0.2787, 0.9641], ["P", 0.8955, 0.2678, 0.1755], ["O", 0.5346, 0.0133, 0.683], ["O", 0.6334, 0.4796, 0.5137], ["Sc", 0.3048, 0.1343, 0.0317], ["O", 0.1513, 0.3564, 0.564], ["O", 0.4579, 0.4906, 0.7765], ["O", 0.9229, 0.9138, 0.7703], ["Sc", 0.8147, 0.0033, 0.11], ["O", 0.9333, 0.4525, 0.4598], ["O", 0.0988, 0.6494, 0.4393], ["Sc", 0.2735, 0.8873, 0.1839], ["O", 0.9901, 0.1893, 0.4758]]}, "structure_after_r2scan": {"lattice_angstrom": [[10.764, 0.1, 0.085], [0.1, 10.944, -0.134], [0.085, -0.134, 11.073]], "sites_fractional": [["O", 0.2753, 0.7664, 0.6008], ["O", 0.7701, 0.0291, 0.5807], ["Sc", 0.4795, 0.3941, 0.6068], ["O", 0.2366, 0.4562, 0.9481], ["P", 0.1949, 0.8766, 0.6505], ["Sc", 0.2296, 0.1706, 0.5994], ["O", 0.2744, 0.9865, 0.6097], ["O", 0.7242, 0.6925, 0.4606], ["Sc", 0.5404, 0.6341, 0.454], ["O", 0.7759, 0.5455, 0.1288], ["O", 0.0159, 0.3945, 0.8228], ["Sc", 0.3951, 0.1702, 0.3188], ["Sc", 0.6282, 0.3535, 0.3533], ["O", 0.5834, 0.5863, 0.0094], ["O", 0.9215, 0.1349, 0.2136], ["Sc", 0.8545, 0.0732, 0.4195], ["Sc", 0.4242, 0.4763, 0.9516], ["O", 0.0724, 0.8772, 0.5867], ["Sc", 0.1082, 0.2937, 0.3928], ["O", 0.4654, 0.8155, 0.7771], ["Sc", 0.7267, 0.3218, 0.7851], ["Sc", 0.1294, 0.3636, 0.0717], ["P", 0.7171, 0.5314, 0.0056], ["Sc", 0.3477, 0.6441, 0.7346], ["O", 0.4938, 0.0274, 0.3982], ["Sc", 0.0246, 0.5397, 0.3102], ["O", 0.0603, 0.5338, 0.1193], ["O", 0.8285, 0.4337, 0.6851], ["Sc", 0.78, 0.7928, 0.3235], ["O", 0.9273, 0.6917, 0.2669], ["O", 0.6962, 0.3964, 0.962], ["Sc", 0.3792, 0.8883, 0.4561], ["O", 0.2053, 0.4541, 0.3524], ["Sc", 0.4828, 0.1703, 0.8072], ["O", 0.8615, 0.2013, 0.7476], ["O", 0.1989, 0.9611, 0.0217], ["Sc", 0.1972, 0.3725, 0.7842], ["Sc", 0.9668, 0.3055, 0.6269], ["O", 0.6892, 0.8584, 0.7279], ["O", 0.1006, 0.1928, 0.7225], ["O", 0.3866, 0.052, 0.1786], ["Sc", 0.88, 0.8412, 0.6094], ["Sc", 0.3659, 0.4323, 0.2508], ["O", 0.3504, 0.2646, 0.7009], ["Sc", 0.022, 0.8909, 0.9217], ["O", 0.9137, 0.8868, 0.4234], ["O", 0.4186, 0.8252, 0.0926], ["Sc", 0.3494, 0.8725, 0.9224], ["O", 0.7607, 0.3017, 0.1913], ["O", 0.4006, 0.0462, 0.903], ["O", 0.177, 0.555, 0.7172], ["O", 0.1866, 0.8751, 0.7892], ["Sc", 0.7826, 0.0365, 0.7817], ["Sc", 0.605, 0.1282, 0.5298], ["O", 0.0424, 0.6935, 0.9298], ["O", 0.8095, 0.593, 0.919], ["O", 0.5255, 0.5266, 0.3012], ["O", 0.2596, 0.2841, 0.1759], ["O", 0.9081, 0.6655, 0.6522], ["Sc", 0.8115, 0.5459, 0.5454], ["O", 0.7204, 0.2086, 0.4201], ["O", 0.9055, 0.8504, 0.0679], ["O", 0.3873, 0.5531, 0.5491], ["Sc", 0.6119, 0.2367, 0.0572], ["Sc", 0.0746, 0.8079, 0.3565], ["O", 0.7439, 0.9757, 0.2872], ["O", 0.4478, 0.7619, 0.3409], ["O", 0.4809, 0.2808, 0.4539], ["O", 0.2267, 0.9127, 0.3582], ["O", 0.3228, 0.6819, 0.9087], ["Sc", 0.9757, 0.5764, 0.7933], ["O", 0.9916, 0.3451, 0.248], ["Sc", 0.5642, 0.9526, 0.2147], ["P", 0.5555, 0.8754, 0.6877], ["O", 0.5096, 0.2919, 0.2178], ["Sc", 0.9991, 0.2017, 0.8789], ["O", 0.9411, 0.2899, 0.0449], ["Sc", 0.1989, 0.6356, 0.0392], ["O", 0.9089, 0.0569, 0.9492], ["O", 0.5979, 0.2616, 0.672], ["O", 0.2432, 0.1759, 0.4173], ["Sc", 0.1979, 0.539, 0.5283], ["O", 0.1693, 0.2283, 0.9481], ["O", 0.6442, 0.061, 0.093], ["Sc", 0.9224, 0.6684, 0.0802], ["O", 0.3586, 0.5525, 0.1232], ["O", 0.6593, 0.1653, 0.878], ["O", 0.1524, 0.7573, 0.1765], ["O", 0.5278, 0.814, 0.5648], ["Sc", 0.5033, 0.6776, 0.1753], ["O", 0.65, 0.7849, 0.1918], ["O", 0.4508, 0.2847, 0.9655], ["P", 0.8982, 0.2681, 0.1756], ["O", 0.5297, 0.016, 0.6787], ["O", 0.6312, 0.4721, 0.5122], ["Sc", 0.3054, 0.1395, 0.0332], ["O", 0.1497, 0.3576, 0.5717], ["O", 0.4513, 0.4914, 0.7744], ["O", 0.9185, 0.9087, 0.7731], ["Sc", 0.8222, 0.006, 0.112], ["O", 0.9471, 0.4548, 0.457], ["O", 0.1022, 0.6555, 0.4327], ["Sc", 0.2684, 0.8973, 0.1804], ["O", 0.9864, 0.189, 0.4818]]}, "run_times": ["r²SCAN and HSE06 on the channel's crystal in our DFT code (4 atoms): 11 s on 16 vCPUs (Intel Xeon).", "melt and quench of the insulator on the channel with PET-MAD, 10 runs (286 atoms): 876 to 4,459 s each on 16 vCPUs (AMD EPYC, Intel Xeon).", "r²SCAN relaxation of the stack in our DFT code, 10 runs (376 atoms): 408 to 824 s each on 16 vCPUs (AMD EPYC, Intel Xeon).", "melt, quench and vibrations of the glass with PET-MAD, on its energy's gradient, 6 runs (104 atoms): 3,085 to 3,233 s each on 4 vCPUs (AMD EPYC).", "r²SCAN relaxation of the glass in our DFT code, 6 runs (104 atoms): 100 to 239 s each on 16 vCPUs (AMD EPYC).", "levels of the glass in our DFT code, once with HSE06 and twice with dielectric-dependent PBE0, 6 runs (104 atoms): 228 to 340 s each on 16 vCPUs (AMD EPYC, Intel Xeon)."]}